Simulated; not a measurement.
{"step": "Al(CH3CH(CH2)CH3)(Me-amd)* → Al(CH3CH(CH2)CH3)* + Me-amd*", "abbreviations": {"CH3CH(CH2)CH3": "isobutyl, C4H9", "Me-amd": "N,N'-dimethylacetamidinate, C4H9N2"}, "face": "θ-CuAl₂(001)", "about": "Part of a network of reactions for the thermal atomic layer deposition of CuAl2 on itself. The slab was cut from the crystal at rev-vdW-DF2's lattice (a = 6.044, c = 4.870 Å), and is 7.1 Å thick, with its lowest 55% of atoms held and Al outermost. In rev-vdW-DF2 it had the lowest surface energy of 29 endings of 9 low-index faces that aren't polar, each in its smallest cell, at chemical potentials midway between those of the film's equilibria with its two neighbouring solids. In rev-vdW-DF2's tests of this slab with Cl, CO and an adatom, a finer k-mesh than the energies' moved an energy of adsorption by up to 0.07 eV (5.8%), a wider cell (where the site was the same) by 0.02 eV (1.8%), and more held layers by 0.10 eV (8.0%), where the percentages are of those energies' mean size. The film is taken to be this form of the crystal, though it may grow in another, or be amorphous.", "method": "Plane-wave PAW DFT in our DFT code. rev-vdW-DF2 made the structures and vibrations, from starts that learned potentials proposed, and r²SCAN+rVV10, optB88-vdW and RPBE are single points on those structures. optB88-vdW is close kin to rev-vdW-DF2, so their agreement shows little, and RPBE has no dispersion, so it binds large fragments too weakly. A star marks what is adsorbed. Each fragment is alone in its cell on a clean face, where a film that grows is crowded and rough. Energies are electronic, with no zero-point energy unless they say so. The slab is Al80Cu30, with its lowest 60 atoms held, in a cell of 1.83 nm² by 27.5 Å, with a dipole correction. Its k-mesh is 2×2 shifted for structures and 3×3 for energies, which are extrapolated from a Gaussian smearing of 0.2 eV. Each energy had a search for lower electronic states. rev-vdW-DF2's also tested for a magnet, and the other methods have spin only where it found one. Wavenumbers are with the slab held still, so by the reduced mass the stretch of a bond to one of its atoms is too low, by up to about half where that atom is much the lighter. Reactants and products are each at their lowest found, and apart, from runs that aren't among those timed here. Atoms count as bonded within 1.22 times the sum of their covalent radii plus 0.1 Å, and hollows of different stacking aren't told apart.", "search": "The learned potential PET-MAD began 32 scans, and refined the lowest. Another learned potential climbed from 32 copies of the lowest tops. DFT tried 3 of the lowest paths, and a lower one may exist. Moves between sites and conformers are taken to be faster than the step. One calculator jumped between all these structures, which is the likely cause of any warning on its trajectory's energy.", "known_errors": ["Against 15 barriers of small molecules on Ru, Rh, Ir and NiAl, derived from measurements (three are those of functionals that match molecular beams, one of them RPBE), the mean absolute error was 0.41 eV (46% of the mean size) in rev-vdW-DF2, 0.50 (55%) in r²SCAN+rVV10, 0.35 (39%) in optB88-vdW and 0.16 (18%) in RPBE. On average rev-vdW-DF2 put the 7 from the gas 0.56 eV (77%) too low, the 5 splittings on the surface 0.29 eV (31%) too low and the 3 recombinations 0.28 eV (22%) too high. In rev-vdW-DF2, 29 differences between them of over 0.2 eV (0.87 on average) were 58% off, and 86% had the right sign. So rev-vdW-DF2 missed our pass mark (0.2 eV and 25%, with differences under 50% off and 85% right in sign). RPBE met it. Trends between faces are barely tested. No measured case had a halogen, a precursor or a large ligand, or was on Mo or a silicide.", "In all 26 whole reactions that were checked against tabulated enthalpies (of metal halides, carbonyls and RuO₄), all four methods put the way from the gaseous precursor to the film too far uphill, by a mean 1.6 to 1.9 eV a molecule (47% to 57% of the mean size). Their spread doesn't show this error, and how it's shared among the steps is unknown.", "A random 162 steps were searched again on PET-MAD alone, about three times as hard and from another seed. In rev-vdW-DF2 its top was over 0.1 eV lower (about 14% of a typical barrier) in 24, and that much higher in 11. Only 10 of the lower ones were converged saddles that lead to the products, and those were at most 0.5 eV lower.", "As a test of the program alone, VASP made r²SCAN+rVV10 single points on the same structures for 1099 steps of smaller fragments without spin. Its barriers differed from our DFT code's by a mean 0.004 eV (0.6% of their mean size), and by at most 0.03."], "outcome": "The top is a saddle that was converged on DFT's forces, with a negative curvature along its mode. DFT relaxations from its two sides gave the structures before and after it. Those could stop at 0.05 eV/Å, so either may be a shelf and no true minimum. It's the highest point of a path of several stages, not all of which DFT followed.", "top_above_the_reactants_eV": {"r²SCAN+rVV10": 1.1, "optB88-vdW": 0.8, "RPBE": 0.74}, "reaction_energy_eV": {"rev-vdW-DF2": 0.23, "r²SCAN+rVV10": 0.37, "optB88-vdW": 0.25, "RPBE": -0.44, "range": "0.81 eV, 251% of their mean size (0.14 eV without RPBE)", "signs": "differ, but only by RPBE's"}, "rates": {"about": "By transition-state theory, at kT/h over the highest in free energy of the top and the two sides, with no tunnelling, diffusion or count of equivalent paths. Where two fragments meet, a constant is per site, and is to be multiplied by both coverages. The adsorbate's atoms vibrate harmonically on a rigid slab, with imaginary modes and those under 50 cm⁻¹ raised to that, which understates the entropy of what is loosely bound.", "°C": [200, 300, 400], "forward": {"rev-vdW-DF2_zero_point_change_to_the_top_eV": -0.04, "rev-vdW-DF2_prefactor_over_the_top_at_300_°C_per_s": "4.9e+12", "log10_rate_constant_per_s": {"rev-vdW-DF2": [3.7, 5.3, 6.4], "r²SCAN+rVV10": [1.3, 3.4, 4.8], "optB88-vdW": [4.5, 5.9, 7.0], "RPBE": [5.1, 6.5, 7.4], "range": [3.8, 3.1, 2.6], "range_without_RPBE": [3.2, 2.5, 2.2]}}, "backward": {"rev-vdW-DF2_zero_point_change_to_the_top_eV": -0.06, "rev-vdW-DF2_prefactor_over_the_top_at_300_°C_per_s": "9.2e+10", "log10_rate_constant_per_s": {"rev-vdW-DF2": [4.7, 5.7, 6.5], "r²SCAN+rVV10": [3.8, 5.1, 5.9], "optB88-vdW": [5.7, 6.6, 7.3], "RPBE": [-1.0, 1.0, 2.5], "range": [6.7, 5.6, 4.8], "range_without_RPBE": [1.9, 1.5, 1.4]}}}, "in_rev-vdW-DF2": {"apart": {"Al(CH3CH(CH2)CH3)(Me-amd)*": "Al to 4 Al and 1 Cu; N to 1 Al (×2); C to 1 Al", "Al(CH3CH(CH2)CH3)*": "Al to 4 Al and 1 Cu", "Me-amd*": "N to 1 Al (×2)"}, "along_the_path": {"before": {"eV_against_the_top_on_the_structures_mesh": -0.42, "parting_Al1–N25_Å": 2.04, "bonded": "Al to 4 Al and 1 Cu; N to 2 Al; C to 1 Al; N to 1 Al"}, "top": {"eV_against_the_top_on_the_structures_mesh": 0.0, "parting_Al1–N25_Å": 3.49, "bonded": "Al to 2 Al and 1 Cu; N to 2 Al; C to 1 Al; N to 1 Al"}, "after": {"eV_against_the_top_on_the_structures_mesh": -0.44, "parting_Al1–N25_Å": 4.49, "bonded": "Al to 3 Al; N to 2 Al (×2); C to 2 Al"}}, "at_the_top": {"bonds_to_the_slab_Å": {"Al1–Al(s)": [2.54, 2.56], "Al1–Cu(s)": [2.62], "N19–Al(s)": [1.96, 2.07], "C20–Al(s)": [2.04], "N25–Al(s)": [1.89]}, "own_bonds_Å": {"Al1–C2": 2.0, "C2–C5": 1.54, "C5–C7": 1.53, "C5–C11": 1.53, "C15–N19": 1.49, "N19–C20": 1.54, "C20–C21": 1.53, "C20–N25": 1.47, "N25–C26": 1.46}, "bader_charge_e": "not given, as its basins were doubtful", "work_function_eV": {"clean": 4.06, "with_it": 3.76}, "d_band_centre_of_the_bonded_atoms_when_clean_eV": -3.81, "largest_move_of_a_slab_atom_Å": 0.58, "wavenumbers_cm-1": "23 31 50 63 112 122 134 143 150 159 189 206 224 227 238 244 253 272 276 300 308 341 342 363 367 470 506 552 572 630 676 708 784 795 897 939 941 957 990 1001 1010 1026 1059 1075 1092 1105 1128 1138 1163 1170 1179 1284 1312 1345 1347 1360 1372 1386 1401 1416 1423 1428 1434 1434 1443 1446 1449 1451 1459 2864 2867 2902 2910 2912 2915 2917 2921 2968 2970 2972 2976 2977 2978 2990 2993 2996 2998", "structure_Å": "Al1 0.00 0.00 1.53; C2 -0.05 -0.02 3.54; H3 0.27 -1.01 3.89; H4 -1.12 0.07 3.80; C5 0.75 1.09 4.25; H6 0.49 1.03 5.33; C7 0.37 2.49 3.78; H8 0.68 2.64 2.73; H9 -0.72 2.66 3.83; H10 0.86 3.27 4.38; C11 2.26 0.87 4.13; H12 2.58 0.90 3.08; H13 2.82 1.64 4.68; H14 2.56 -0.12 4.54; C15 2.83 -2.84 2.70; H16 3.25 -3.54 3.43; H17 2.04 -2.24 3.18; H18 3.63 -2.16 2.38; N19 2.29 -3.56 1.51; C20 1.01 -4.35 1.80; C21 1.24 -5.32 2.97; H22 2.12 -5.95 2.76; H23 1.41 -4.81 3.93; H24 0.38 -5.99 3.10; N25 -0.15 -3.46 1.97; C26 -0.82 -3.43 3.27; H27 -1.63 -2.69 3.24; H28 -1.28 -4.40 3.54; H29 -0.15 -3.15 4.10; Cu(s) 0.01 -1.05 -0.86; Al(s) -1.99 0.37 -0.01; Al(s) 1.86 0.82 -0.02; Al(s) 3.72 -4.49 0.34; Al(s) 1.87 -2.39 -0.01; Al(s) 0.73 -5.44 0.10; Al(s) -1.16 -3.00 0.44"}}, "notes": ["Whatever has over nine atoms other than H is in a wider cell than the rest. Each energy is taken against its own cell's clean slab."], "doubts": ["Some of these results are doubtful; see the notes after them."], "notes_on_the_results": {"doubts": ["On a rigid slab the saddle has no imaginary mode, so its lowest one is left out of the rates."]}, "run_times": ["a search for a fragment's poses with the learned potential PET-MAD (139 atoms): 1,086 s on 16 vCPUs (AMD EPYC).", "a search for a step's saddles with the learned potential PET-MAD (139 atoms): 4,939 s on 16 vCPUs (Intel Xeon).", "rev-vdW-DF2 search for a saddle and its ends in our DFT code, with the learned potential PET-MAD choosing the steps, 2 runs (139 atoms): 1,768 to 4,161 s each on 16 vCPUs (AMD EPYC, Intel Xeon).", "rev-vdW-DF2 relaxation of a slab in our DFT code (110 atoms): 31 s on 16 vCPUs (AMD EPYC).", "rev-vdW-DF2 single point on a slab in our DFT code, with a search for lower electronic states, 3 runs (110 to 139 atoms): 26 to 580 s each on 16 vCPUs (AMD EPYC, Intel Xeon).", "r²SCAN+rVV10 single point on a slab in our DFT code, with a search for lower electronic states, 2 runs (110 to 139 atoms): 165 to 387 s each on 16 vCPUs (AMD EPYC, Intel Xeon).", "optB88-vdW single point on a slab in our DFT code, with a search for lower electronic states, 2 runs (110 to 139 atoms): 61 to 304 s each on 16 vCPUs (AMD EPYC, Intel Xeon).", "RPBE single point on a slab in our DFT code, with a search for lower electronic states, 2 runs (110 to 139 atoms): 47 to 189 s each on 16 vCPUs (AMD EPYC, Intel Xeon).", "searches for saddles and their ends with a learned potential, and not DFT (139 atoms): 56 s on one shared H100.", "rev-vdW-DF2 force constants of an adsorbate by finite differences in our DFT code, 5 runs (139 atoms): 904 to 3,573 s each on 16 vCPUs (AMD EPYC, Intel Xeon)."]}